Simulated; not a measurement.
{"formula": "ScPt4ZnGa2", "space_group": "P4/mmm", "property": "relaxed structure and formation energy", "method": {"name": "r²SCAN", "program": "our DFT code", "known_error": "On alloys and other crystals with few anions or none in our tests, it missed measured formation enthalpies by 0.05 eV per atom and volumes by 1.5% on average. Its competing phases and elements may have used any of our builds. Put on one zero, their energies agreed within 0.13 meV per atom in nine of ten, but about one magnetic run in fifty ended in another state."}, "notes": ["DFT took every step of the relaxation. No distortion of lower symmetry was looked for, except any that an order of spins or orbitals brings, so the crystal may be unstable against one.", "The values with spin–orbit coupling rest on a further run, with no atom moved. All the others leave it out. In our tests on six compounds, our DFT code and VASP differed by 0.01 eV per atom on average in the coupling's effect on the formation energy.", "The hull is built from a list of measured and predicted phases of these elements, in the same method. Most of those were relaxed by a learned potential and then loosely by DFT, which in a few left the potential's cell as it was.", "In our tests the cohesive energies of 22 transition metals missed by 0.4 eV per atom on average, and a compound carries its elements' errors in proportion.", "The states at the Fermi level are averaged over about 0.1 eV.", "A label such as Ga1 counts that element's sites, in the structure's order.", "The formation energy is relative to hcp Sc (ferromagnetic in r²SCAN, unlike the real metal; the moments lower that metal by about 40 meV per Sc atom), fcc Pt, hcp Zn and α-Ga.", "Our list of phases has no other structure of this formula, so none was compared."], "structure": {"cell": {"a": 4.626, "c": 5.71}, "sites": [["Sc", "1a", 0, 0, 0], ["Pt", "4i", 0, 0.5, 0.2575], ["Zn", "1d", 0.5, 0.5, 0.5], ["Ga", "1b", 0, 0, 0.5], ["Ga", "1c", 0.5, 0.5, 0]], "relaxed_in": "r²SCAN", "before_relaxation": {"source": "a calculated one from the Open Quantum Materials Database", "space_group": "P4/mmm", "cell": {"a": 4.451, "c": 6.334}, "sites": [["Sc", "1a", 0, 0, 0], ["Pt", "4i", 0, 0.5, 0.2595], ["Zn", "1d", 0.5, 0.5, 0.5], ["Ga", "1b", 0, 0, 0.5], ["Ga", "1c", 0.5, 0.5, 0]]}}, "values": {"formation_energy_eV_per_atom": -0.808, "energy_above_hull_meV_per_atom": 100, "cohesive_energy_eV_per_atom": 5.05, "band_gap_eV": 0.0, "states_at_fermi_level_per_eV_per_atom": 0.26, "unenhanced_sommerfeld_coefficient_mJ_per_K2_per_mol_of_atoms": 0.62, "density_g_per_cm3": 14.0, "volume_Å3_per_atom": 15.28, "magnetic_order": "none", "formation_energy_with_spin_orbit_eV_per_atom": -0.772, "band_gap_with_spin_orbit_eV": 0.0, "states_at_fermi_level_with_spin_orbit_per_eV_per_atom": 0.26, "dimensions_of_bonding": 3, "is_polar": false, "nearest_neighbours_Å": {"Pt–Ga": 2.7, "Pt–Zn": 2.7, "Sc–Pt": 2.74}, "neighbours": {"Sc": "8 Pt at 2.74 Å and 2 Ga at 2.86 Å", "Pt": "2 Zn at 2.70 Å, 4 Ga (2 at 2.70 and 2 at 2.74 Å), 2 Sc at 2.74 Å and 2 Pt at 2.77 and 2.94 Å", "Zn": "8 Pt at 2.70 Å and 2 Ga at 2.86 Å", "Ga1": "8 Pt at 2.70 Å and 2 Sc at 2.86 Å", "Ga2": "8 Pt at 2.74 Å and 2 Zn at 2.86 Å"}, "lowest_mixture_of_other_formulas": [{"formula": "ScPt3Ga2", "space_group": "P6_3/mmc", "share_of_atoms": 0.75, "formation_energy_eV_per_atom": -1.0, "structure_is_by_analogy": true}, {"formula": "PtZn", "space_group": "P4/mmm", "share_of_atoms": 0.25, "formation_energy_eV_per_atom": -0.632, "structure_is_from": "the Materials Project"}], "energy_above_that_mixture_meV_per_atom": 100}, "notes_on_the_results": {"notes": ["No lower state came from starting with parallel spins."]}, "run_times": {"relaxation_and_ground_state": ["The learned potential PET-MAD, first guess at the structure, which DFT may not use (8 atoms): 11 s on 4 vCPUs (AMD EPYC).", "Our DFT code, r²SCAN single point, 10 runs (8 atoms): from 7 s (294 k-points, spin-polarised, light settings) to 16 s (720 k-points) on 4 vCPUs, summing to 1.7 min.", "Our DFT code, r²SCAN relaxation, 4 runs (8 atoms): from 10 s (108 k-points, 4 steps) to 27 s (294 k-points, 8 steps) on 4 vCPUs, summing to 69 s.", "Our DFT code, r²SCAN relaxation (8 atoms, 720 k-points, 5 steps): 9 s on 16 vCPUs (AMD EPYC).", "Our DFT code, r²SCAN single point with band energies (8 atoms, 360 k-points, bands at 174 k-points): 11 s on 4 vCPUs (AMD EPYC).", "Our DFT code, r²SCAN single point with density of states (8 atoms, 245 k-points, 1,960-point k-mesh for the density of states): 17 s on 4 vCPUs (Intel Xeon).", "Our DFT code, r²SCAN+SOC single point with density of states (8 atoms, 245 k-points, 1,960-point k-mesh for the density of states): 18 s on 16 vCPUs (AMD EPYC).", "Together these used 21 vCPU-minutes."]}}